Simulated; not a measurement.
{"formula": "Ga7AlSb8", "space_group": "F-43m", "property": "point defect", "of": {"defect": "Si on Al's site"}, "method": {"name": "HSE06 supercell at one k-point, with the atoms relaxed from where r²SCAN+rVV10 left them after a search in PBEsol, and corrected for its size, with r²SCAN+rVV10's changes of energy in a larger supercell of 128 atoms", "program": "VASP 6.6.1, with our DFT code for the band gap and the permittivities, and pydefect 0.10.1 for the correction", "known_error": "Twenty donors' levels were 0.13 eV from measured ones on average, but the eight deeper than 0.1 eV were 0.3 off and the worst 1.2; those tests had no larger supercell and no relaxation in the hybrid."}, "notes": ["Charges from +1 to −1 were calculated, in a supercell of 64 atoms whose images lie 12.2 Å apart. There, at one mean-value k-point, away from Γ, VASP relaxed ten defect structures with PBEsol, and then, with r²SCAN+rVV10, the best at each charge that the defect held. A relaxation stops, often at its first step in the second functional, once it is predicted to gain under 4 meV more in the first or 8 meV in the second, and that gain is counted. One that runs out of steps may have up to 50 meV left. The size correction (after Kumagai and Oba) uses a static permittivity of 15.6.", "Only the nearest neighbours are listed, so longer bonds may be left out.", "A shallow level's depth isn't the hybrid's own, since the model takes its mass and permittivity from the study in r²SCAN.", "The remaining notes are on the crystal's structure and ground state.", "Without spin–orbit coupling, a narrow gap in r²SCAN+rVV10 of a compound of Sb, Te, Hg or Tl can be too wide as well as too narrow.", "With spin–orbit coupling a gap in r²SCAN+rVV10 is usually too narrow, so it needn't be nearer the real one than the gap without."], "caution": "Some of these results are doubtful; see the notes after them.", "structure": {"cell": {"a": 12.222}, "sites": [["Ga", "4a", 0, 0, 0], ["Ga", "24g", 0.0002, 0.25, 0.25], ["Al", "4b", 0.5, 0.5, 0.5], ["Sb", "16e", 0.3746, 0.3746, 0.3746], ["Sb", "16e", 0.875, 0.875, 0.875]], "relaxed_in": "r²SCAN+rVV10", "starting_structure": "an ordered model of a disordered alloy, made by putting other elements into a structure from the Materials Project or the Crystallography Open Database and relaxing it with the learned potential PET-OMat"}, "values": {"host_band_gap_eV": 0.93, "stable_charges": [1, 0], "transition_levels": [{"charges": "+1/0", "above_valence_band_eV": 0.93, "below_conduction_band_eV": 0.0, "kind": "shallow donor"}]}, "ground_state": {"method": "r²SCAN+rVV10", "program": "our DFT code", "energy_above_hull_meV_per_atom": 1, "magnetic_order": "none"}, "notes_on_the_results": {"notes": ["VASP then relaxed the perfect cell and three of the defect's structures in HSE06, on the same lattice but without dispersion forces. The perfect cell's atoms hardly moved. The valence-band top is the perfect cell's highest level, moved by r²SCAN's step from its k-point to the true top, and the gap of 0.9 eV is HSE06's by our DFT code. These values leave out spin–orbit coupling, which narrows the ground state's gap by 0.21 eV.", "With r²SCAN+rVV10, VASP also relaxed the states that are stable or nearly so in a larger supercell, of 128 atoms whose images lie 17.3 Å apart, and corrected them likewise. That changed their energies by +0.02 eV at +1. HSE06 wasn't run in that cell, and its energies at those charges are given the same changes.", "As the Fermi level rises through the gap, the defect's charge goes from +1 to 0. (+1/0) is shallow: no deeper state of its electron was found, and a hydrogen-like model with a calculated band mass of 0.11 free-electron masses binds it by under 0.01 eV. No negative state was found to be stable in the gap (though the crossing (+1/−1) lies only 0.39 eV inside the conduction band).", "Counting from the valence-band top, the study from r²SCAN+rVV10's energies, in the same gap, has (+1/0) shallow, under 0.01 eV from the conduction-band bottom by a hydrogen-like model.", "At a charge of +1, it has 4 Sb at 2.61 Å, where Al had 4 Sb at 2.65 Å.", "At a charge of −1 it can rearrange, but the best such structure that was found misses being stable by 0.78 eV where it comes nearest: it has 3 Sb at 2.61 Å and 3 Ga at 3.15 Å, where Al had 4 Sb at 2.65 Å (of which 1 Sb is now 4.00 Å away), and lies 1.7 Å off the site.", "In HSE06 some of the charge is in a band at a charge of 0, so that state is left out.", "The defect's own relaxation in HSE06 gained 0.00 eV at +1 and 0.01 eV at −1.", "At a charge of −1 the extra electrons spread widely from each of the search's usual starting structures that settled in PBEsol, whose conduction band lies too low. So three distorted starting structures were relaxed again at a k-point where that band lies 0.77 eV higher. The lowest structure that kept those electrons localised was relaxed in r²SCAN+rVV10 at the usual k-point, and kept them there too.", "These further numbers aren't settled. A state at a charge of 0 isn't counted, since some of the charge is in a band. If it is counted, then by HSE06's own states, at +1, 0 and −1, (+1/0) lies 0.09 eV inside the conduction band. The energy of so spread an electron depends on the cell. At its one k-point, the perfect crystal's lowest empty level lies 0.37 eV above the conduction-band bottom, and the electron gains up to 0.07 eV by exchange with itself."]}, "run_times": {"this_property": ["Our DFT code, r²SCAN single point, 2 runs (16 atoms): 11 s (3×3×3 k-mesh) and 19 s (5×5×5 k-mesh) on 4 vCPUs (AMD EPYC).", "Our DFT code, r²SCAN single point with band energies (16 atoms, 4×4×4 k-mesh, bands at 32 k-points): 13 s on 16 vCPUs (AMD EPYC).", "Our DFT code, r²SCAN single point with band energies, 3 runs (16 atoms, 4×4×4 k-mesh): from 15 s (bands at 4 k-points) to 25 s (bands at 11 k-points) on 4 vCPUs (AMD EPYC), summing to 61 s.", "Our DFT code, HSE06 single point with band energies (16 atoms, 4×4×4 k-mesh, bands at 1 k-point): 1.8 min on 16 vCPUs (AMD EPYC).", "Our DFT code, r²SCAN DFPT Γ-point phonons, permittivity and Born charges with their ground state (16 atoms, 5×5×5 k-mesh, further k-points of its own for the field's response): 2.7 min on 16 vCPUs (AMD EPYC).", "pydefect, finite-size charge corrections, 13 runs: 2 to 3 s each on 4 vCPUs, summing to 36 s.", "Its runs, timed or not, include those on the perfect crystal, and the semilocal search for the defect's structures."]}}